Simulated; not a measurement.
{"formula": "HgS", "space_group": "Pm-3n", "property": "effective masses", "method": {"name": "r²SCAN+rVV10 without spin–orbit coupling or phonons, as the bare bands' conductivity masses, averaged over each edge's carriers at 300 K", "program": "The DFT code and BoltzTraP2 26.3.1", "known_error": "Our tests don't cover masses that fail their checks, or that are from a gap under 0.1 eV."}, "notes": ["Carrier masses, by BoltzTraP2 on the DFT code's bands in r²SCAN+rVV10 without spin–orbit coupling, whose gap is 0.08 eV. They are averaged over the carriers in all of a band edge's valleys at 300 K, with one relaxation time. The figures in these notes are only a guide, and aren't given as values."], "caution": "Some of these results are doubtful; see the notes after them.", "structure": {"cell": {"a": 7.26}, "sites": [["Hg", "6c", 0.25, 0, 0.5], ["S", "6d", 0.25, 0.5, 0]], "relaxed_in": "r²SCAN+rVV10", "starting_structure": "a calculated one from the Alexandria database"}, "values": {"electron_mass_mₑ": null, "hole_mass_mₑ": null}, "ground_state": {"method": "r²SCAN+rVV10", "program": "dft", "energy_above_hull_meV_per_atom": 168, "magnetic_order": "none"}, "notes_on_the_results": {"notes": ["Electrons, whose edge lies at Γ: 0.026 mₑ in all directions. Their density-of-states mass, with all bands and valleys, is 0.020 mₑ. At the edge's own wavevector, the next band lies 2.48 eV higher. Among the states within 0.1 eV of the edge, that vertical distance falls to about 2.38 eV.", "Holes, whose edge lies at Γ: 0.83 mₑ in all directions. Their density-of-states mass, with all bands and valleys, is 2.11 mₑ. Three bands meet at the edge, to within 5 meV.", "With a gap under 0.1 eV the masses are unsure, since a slight error in the levels could close it, or change a light mass greatly.", "The remaining notes are on the crystal's structure and ground state.", "The crystal lies 168 meV per atom above another structure of this formula, a measured one (COD 9012082) in space group P3_221.", "In r²SCAN+rVV10, a gap as narrow as this crystal's is often half the real one, or less."]}, "run_times": {"this_property": ["r²SCAN+rVV10 single point with band energies, 2 runs (12 atoms, 128 k-points, bands at 14 k-points): 15 to 16 s each on 4 vCPUs (AMD EPYC).", "r²SCAN+rVV10 single point with band energies, 5 runs (12 atoms, 128 k-points): from 11 s (bands at 61 k-points) to 21 s (bands at 320 k-points) on 16 vCPUs, summing to 73 s.", "BoltzTraP2, band interpolation and Boltzmann transport (12 atoms, 4 bands, 356 irreducible k-points): 8 s on 4 vCPUs (AMD EPYC).", "Together these used 22 vCPU-minutes."]}}